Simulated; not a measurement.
{"formula": "La3CSb", "space_group": "Pm-3m", "property": "relaxed structure and formation energy", "method": {"name": "r²SCAN+rVV10", "program": "dft"}, "notes": ["A learned potential took the relaxation's first steps, and DFT finished it. No distortion of lower symmetry was looked for, except any that an order of spins or orbitals brings, so the crystal may be unstable against one.", "The values with spin–orbit coupling rest on a further run, with no atom moved. All the others leave it out.", "The hull is built from a list of measured and predicted phases of these elements, in the same method. Most of those were relaxed by a learned potential and then loosely by DFT, which in a few left the potential's cell as it was.", "The states at the Fermi level are averaged over about 0.1 eV."], "values": {"formation_energy_eV_per_atom": -0.722, "energy_above_hull_meV_per_atom": 58, "cohesive_energy_eV_per_atom": 5.36, "band_gap_eV": 0.0, "states_at_fermi_level_per_eV_per_atom": 0.71, "unenhanced_sommerfeld_coefficient_mJ_per_K2_per_mol_of_atoms": 1.67, "density_g_per_cm3": 6.63, "volume_Å3_per_atom": 27.57, "magnetic_order": "none", "formation_energy_with_spin_orbit_eV_per_atom": -0.723, "band_gap_with_spin_orbit_eV": 0.0, "states_at_fermi_level_with_spin_orbit_per_eV_per_atom": 0.71, "dimensions_of_bonding": 3, "is_polar": false, "nearest_neighbours_Å": {"La–C": 2.58, "La–Sb": 3.65}, "neighbours": {"La": "2 C at 2.58 Å (180° apart), 8 La at 3.65 Å and 4 Sb at 3.65 Å", "C": "6 La at 2.58 Å [CLa₆ octahedron]", "Sb": "12 La at 3.65 Å [cuboctahedron]"}, "lowest_mixture_of_other_formulas": [{"formula": "La2Sb", "space_group": "I4/mmm", "share_of_atoms": 0.6, "formation_energy_eV_per_atom": -1.091, "structure_is_from": "the Materials Project"}, {"formula": "La4C5", "space_group": "Pbam", "share_of_atoms": 0.3, "formation_energy_eV_per_atom": -0.309, "structure_is_by_analogy": true}, {"formula": "La2C", "space_group": "R-3m", "share_of_atoms": 0.1, "formation_energy_eV_per_atom": -0.22, "structure_is_by_analogy": true}], "energy_above_that_mixture_meV_per_atom": 48}, "structure": {"cell": {"a": 5.165}, "sites": [["La", "3c", 0, 0.5, 0.5], ["C", "1b", 0.5, 0.5, 0.5], ["Sb", "1a", 0, 0, 0]], "relaxed_in": "r²SCAN+rVV10", "before_relaxation": {"source": "a calculated one from the Alexandria database", "space_group": "Pm-3m", "cell": {"a": 5.182}, "sites": [["La", "3c", 0, 0.5, 0.5], ["C", "1b", 0.5, 0.5, 0.5], ["Sb", "1a", 0, 0, 0]]}}, "notes_on_the_results": {"notes": ["The formation energy is relative to double hcp La, graphite and rhombohedral Sb.", "The crystal lies 58 meV per atom above another structure of this formula, one from Alexandria in space group P6_3/mmc. That structure has a formation energy of −0.780 eV per atom and 27.1 Å³ per atom, and is listed with 10 atoms in its primitive cell. On its own mesh of k-points, that structure's gap is zero in r²SCAN+rVV10 (a full calculation may find another magnetic order, and a gap that differs by about 1 eV).", "No lower state came from starting with parallel or opposed spins. The relaxation ended with a net 0.07 μB in its cell of 5 atoms, which counts as only a trace, so the final run had no spin."], "on_the_method": {"known_error": "On compounds with a large volume per atom in our tests, it missed measured formation enthalpies by 0.06 eV per atom and volumes by 1.7% on average. Its competing phases and elements may have used any of our builds. Put on one zero, their energies agreed within 0.13 meV per atom in nine of ten, but about one magnetic run in fifty ended in another state."}}, "run_times": {"relaxation_and_ground_state": ["The learned potential PET-MAD, first guess at the structure, which DFT may not use (5 atoms): 8 s on 4 vCPUs (AMD EPYC).", "r²SCAN+rVV10 single point, 14 runs: from 6 s (5 atoms, 5×5×5 k-mesh, spin-polarised) to 46 s (10 atoms, 128 k-points, spin-polarised, light settings) on 4 vCPUs, summing to 3.8 min.", "r²SCAN+rVV10 relaxation, 2 runs (5 atoms, 7×7×7 k-mesh, spin-polarised, 3 steps): 13 to 16 s each on 16 vCPUs (Intel Xeon).", "r²SCAN+rVV10 single point with band energies (5 atoms, 500 k-points, bands at 78 k-points): 15 s on 4 vCPUs (Intel Xeon).", "r²SCAN+rVV10 single point with density of states (5 atoms, 128 k-points, 1,024-point k-mesh for the density of states): 11 s on 4 vCPUs (Intel Xeon).", "r²SCAN+rVV10+SOC single point with density of states (5 atoms, 128 k-points, 1,024-point k-mesh for the density of states): 7 s on 16 vCPUs (Intel Xeon).", "Together these used 27 vCPU-minutes."]}}